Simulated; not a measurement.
{"formula": "Cs2SnI6", "space_group": "Fm-3m", "property": "the optical frequencies, with the atoms that move in each", "method": {"name": "lattice dynamics at Γ, starting from the crystal as relaxed in AM05", "program": "VASP 6.6.1", "run_in": "AM05", "as_run": ["VASP calculated the vibrations at Γ from displacements in AM05, for the relaxed crystal."], "in_general": "The harmonic frequencies at the zone centre of the primitive cell are calculated in the ground state's own method and magnetic order, for a metal or an insulator. They leave out the longitudinal shift, anharmonicity and the rest of the zone, so they can't show that a crystal is stable. Against 15 or more crystals' measurements, r²SCAN's and HSE06's highest frequency was typically 2 or 3% off, more if soft. Our DFT code gives the force constants, or VASP the forces on displaced atoms, from which our own scripts take them. The scripts impose the crystal's symmetry and the acoustic sum rule, and find the modes."}, "notes": ["VASP calculated the vibrations at Γ from displacements in AM05, for the relaxed crystal."], "caution": "Some of these results are doubtful; see the notes after them.", "values": {"lowest_optical_vibration_at_Γ_in_cm⁻¹": -4, "highest_vibration_at_Γ_without_the_longitudinal_shift_in_cm⁻¹": 157}, "structure": {"cell": {"a": 11.935}, "sites": [["Cs", "8c", 0.25, 0.25, 0.25], ["Sn", "4a", 0, 0, 0], ["I", "24e", 0.2408, 0, 0]], "relaxed_in": "AM05", "starting_structure": "a measured one from the Crystallography Open Database"}, "notes_on_the_results": {"notes": ["Optical vibrations at Γ in cm⁻¹, each with the element that has the largest share of its kinetic energy: 4i (×3, 100% I), 26 (×3, 99% Cs), 27 (×3, 77% Cs), 43 (×3, 100% I), 64 (×3, 99% I), 74 (×3, 86% I), 90 (×2, 100% I), 117 (100% I), 157 (×3, 72% Sn). In a polar crystal these are the transverse frequencies.", "The lowest frequency is too near zero to tell whether the crystal would distort, since for such a vibration a real one under 20 cm⁻¹ can't be told from an imaginary one.", "With an imaginary vibration, no element's frequency in step with its copies is given, nor the root mean square of all."], "on_the_method": {"caveats": ["The lowest frequency is too near zero to tell whether the crystal would distort, since for such a vibration a real one under 20 cm⁻¹ can't be told from an imaginary one."]}}, "run_times": {"this_calculation": ["VASP, AM05 forces in one displaced cell for Γ phonons, 10 runs (9 atoms): from 98 s (5×5×5 k-mesh) to 4.2 min (7×7×7 k-mesh) on 16 vCPUs, summing to 24 min."]}}